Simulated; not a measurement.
{"formula": "MgNbRu2", "space_group": "P4/mmm", "property": "surface energy and work function", "of": {"face": "(1 0 0)", "termination": "half a plane of Ru, with MgNb at 1.57 Å beneath it as cut"}, "method": {"name": "r²SCAN on a slab", "program": "dft", "known_error": "In our r²SCAN tests, work functions were 0.2 eV too low on average and up to 0.7 (37 faces of 16 crystals), and five elements' mean surface energies within 21% of measurement; compounds' are untested."}, "notes": ["The surface stress is rough: in our test on one face of a metal, it went from 0.8 to 1.9 N/m with the mesh and the thickness.", "The cut leaves half of one plane on each side, and a face that ends in a whole plane can have very different values.", "The slab is bare and stoichiometric. A learned potential (PET-OMat) chose its cut and starting positions, from which r²SCAN relaxed it. A reconstruction may have been missed, and no other thickness was tried."], "values": {"surface_energy_J_per_m2": 2.49, "work_function_eV": 3.8, "tensile_surface_stress_averaged_over_directions_N_per_m": 0.6, "outer_atoms_move_out_from_slab_middle_A": {"Ru": -0.29}}, "structure": {"cell": {"a": 3.136, "c": 6.247}, "sites": [["Mg", "1a", 0, 0, 0], ["Nb", "1b", 0, 0, 0.5], ["Ru", "2h", 0.5, 0.5, 0.2606]], "relaxed_in": "r²SCAN", "starting_structure": "a calculated one from the Open Quantum Materials Database", "slab": {"atoms": 40, "thickness_A": 15.7, "surface_cell": {"a": 3.14, "b": 12.49, "gamma": 90.0}}}, "ground_state": {"method": "r²SCAN", "program": "dft", "energy_above_hull_meV_per_atom": 0, "magnetic_order": "none"}, "notes_on_the_results": {"notes": ["The cut breaks 20.4 Mg–Ru (2.75 Å), 20.4 Nb–Ru (2.67 Å), 15.3 Ru–Ru (2.99 to 3.14 Å), 5.1 Mg–Mg (3.14 Å) and 5.1 Nb–Nb (3.14 Å) bonds per nm², for the two new faces together.", "Another cut of this face gives 2.7 J/m², as the mean of its two sides."]}, "run_times": {"this_property": ["The learned potential PET-OMat, first guess at the structure, which DFT may not use (4 atoms): 10 s on 4 vCPUs (AMD EPYC).", "The learned potential PET-OMat, screening and relaxations of candidate slabs, 3 runs (at most 112 atoms): from 34 s (1 face) to 61 s (14 faces) on 16 vCPUs, summing to 2.1 min.", "r²SCAN relaxation in a fixed cell, 5 runs (cell with vacuum): from 14 s (12 atoms, 144 k-points, 4 steps) to 1.8 min (20 atoms, 72 k-points, 6 steps) on 16 vCPUs, summing to 3.9 min.", "r²SCAN single point, 6 runs: from 10 s (4 atoms, 3,564 k-points) to 88 s (8 atoms, 1,728 k-points) on 4 vCPUs, summing to 3.9 min.", "r²SCAN single point, 4 runs (cell with vacuum): from 37 s (40 atoms, 90 k-points) to 76 s (48 atoms, 72 k-points) on 16 vCPUs, summing to 3.8 min.", "Together these used 2.9 vCPU-hours.", "These runs were for 5 cuts of its faces together."]}}